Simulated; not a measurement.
{"formula": "NiPt2Cu2", "space_group": "C2/m", "property": "magnetocrystalline anisotropy and orbital moments", "method": {"name": "r²SCAN with spin–orbit coupling, in the projected form, by second variation, summed by tetrahedra", "program": "dft", "known_error": "On 20 ferromagnetic metals in our tests, given their measured structures and orders, it had the measured easy direction for 16 and the anisotropy constant within a factor of two for 10, but another order can reverse its sign. r²SCAN has no unique form for spins that can tilt. On 60 random magnets with small cells, in the DFT code but with smearing, older PAW data and coarser k-meshes, the spin–orbit part in its multicollinear form, which we trust less, differed from the projected form's by a median of 21%, and had the other sign for 6. In the projected form, second variation came within 10% of self-consistent runs for 56 of the 58 of those that had both."}, "notes": ["The anisotropy field is 2K/M, the magnetic hardness is √(K/μ₀M²), and the bound on the energy product is for a coercivity as large as that field.", "With so heavy an element, second variation can be a third off a self-consistent result.", "The anisotropy is for 0 K, and includes the dipolar energy. We haven't tested the orbital moments against measurements.", "The remaining notes are on the crystal's structure and ground state.", "r²SCAN can give a metal moments that are too large, or that the real one lacks, and can choose the wrong order."], "values": {"anisotropy_constant_MJ_per_m3": 1.35, "anisotropy_energy_meV_per_magnetic_atom": 0.55, "easy_axis": "[1 0 0.82]", "hard_axis": "[0.12 0 1]", "direction_is_clear_of_the_k_point_error": true, "anisotropy_field_T": 16, "magnetic_hardness_parameter": 6.19, "bound_on_the_energy_product_kJ_per_m3": 9, "spin_magnetisation_T": 0.21, "orbital_moments_μB": {"spins along [1 0 0.82]": {"Ni": 0.023, "Pt": 0.055}, "spins along b": {"Ni": 0.019, "Pt": 0.052}}}, "structure": {"cell": {"a": 8.161, "b": 3.786, "c": 5.773, "beta": 133.15}, "sites": [["Ni", "2a", 0, 0, 0], ["Pt", "4i", 0.4048, 0, 0.1982], ["Cu", "4i", 0.1967, 0, 0.5921]], "relaxed_in": "r²SCAN", "starting_structure": "a calculated one from the Alexandria database"}, "ground_state": {"method": "r²SCAN", "program": "dft", "energy_above_hull_meV_per_atom": 47, "magnetic_order": "ferromagnetic"}, "notes_on_the_results": {"notes": ["Spin–orbit coupling is added to the collinear state by second variation. In r²SCAN the spin moments within atomic spheres are Ni 0.89, Pt 0.18 μB.", "The easiest direction is [1 0 0.82]. Spins along b cost 0.55 meV per magnetic atom more, and along [0.12 0 1], the hardest, 0.83. The barrier between the first two is K = 1.35 MJ/m³, to within about 0.25 from the k-points and how they are summed.", "In meV per magnetic atom, the energy along b less that along [1 0 0.82] is made of +0.341 from spin–orbit coupling in second variation with smearing, +0.206 from removing the smearing and −0.001 from the dipolar fields between the atoms (without a sample's shape). Half the change in each element's spin–orbit energy is Ni +0.203, Pt +0.126, Cu −0.140. That splits what two elements cause together equally between them, and would add up to the first part if second order were exact. Here the shares add up to +0.189, which is far from it, so they are at best a rough guide to which element causes the anisotropy.", "Orbital moments are means over a site's atoms, projected on orthogonalised (Löwdin) atomic orbitals, in second variation, and positive where parallel to the atom's spin.", "The dipolar part is summed over the spin density of the run without spin–orbit coupling. It leaves out each atom's field on itself, taking an atom to be all the points that lie nearest to it.", "In its projected form, r²SCAN sees the spin density only along the direction that is being tested, so a tilt of the spins away from that direction has no exchange field.", "The finest k-mesh has 18,900 points. The directions' energies are summed on it by tetrahedra, which have no smearing but converge more slowly with the k-mesh. The density, the spin and orbital moments and the elements' shares have a Gaussian smearing of 0.1 eV. The PAW data and the cutoff, of 627 eV, are the defaults of the DFT code."]}, "run_times": {"this_property": ["r²SCAN single point (5 atoms, 700 k-points, spin-polarised): 42 s on 4 vCPUs (Intel Xeon).", "NumPy and SciPy, dipolar sum over the spin density: 3 s on 4 vCPUs (Intel Xeon).", "r²SCAN single point with force-theorem magnetic anisotropy, continued from the converged state, 2 runs (5 atoms, 700 k-points, spin-polarised): 4.5 min (5,600-point k-mesh for the non-self-consistent bands) and 11 min (18,900-point k-mesh for the non-self-consistent bands) on 4 vCPUs (Intel Xeon).", "Together these used 64 vCPU-minutes."]}}